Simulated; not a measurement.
{"formula": "La3Rh2Al9", "space_group": "Immm", "property": "plasma frequency and Fermi velocity", "method": {"name": "r²SCAN", "program": "The DFT code and BoltzTraP2 26.3.1", "known_error": "In our tests on 28 metals, its plasma frequencies missed the measured ones by 13% in the median and were mostly too high, most of all in the magnets Fe and FeSn, at 1.7 and 2.6 times the measured."}, "notes": ["BoltzTraP2 interpolated the bands from 901 irreducible k-points. The sums over the Fermi surface are at 300 K, without spin–orbit coupling. The plasma frequency is Drude's, unscreened. All electrons are taken to have one mean free path λ, which isn't calculated. Correlations that make electrons heavier are left out."], "structure": {"cell": {"a": 4.416, "b": 9.914, "c": 12.785}, "sites": [["La", "2a", 0, 0, 0], ["La", "4i", 0, 0, 0.2999], ["Rh", "4h", 0, 0.1906, 0.5], ["Al", "2d", 0.5, 0, 0.5], ["Al", "8l", 0, 0.2821, 0.1224], ["Al", "8l", 0, 0.3559, 0.3459]], "relaxed_in": "r²SCAN", "starting_structure": "a calculated one from the Alexandria database"}, "values": {"plasma_frequency_eV": 2.54, "rms_fermi_velocity_1e5_m_per_s": 3.63, "resistivity_times_mean_free_path_1e-16_ohm_m2": 30.7, "lowest_plasma_frequency_eV": 2.31, "highest_plasma_frequency_eV": 2.94, "resistivity_times_mean_free_path_along_best_axis_1e-16_ohm_m2": 23.8, "resistivity_times_mean_free_path_along_worst_axis_1e-16_ohm_m2": 38.1}, "ground_state": {"method": "r²SCAN", "program": "dft", "energy_above_hull_meV_per_atom": 77, "magnetic_order": "none"}, "notes_on_the_results": {"notes": ["The plasma frequency is 2.94 eV along a, 2.31 along c and 2.31 along b, with a root mean square of 2.54. On their own k-mesh, these sums have 0.37 states per eV and atom at the Fermi level.", "The resistivity times λ is 23.8 × 10⁻¹⁶ Ω m² along a, 34.2 along b and 38.1 along c, with a harmonic mean of 30.7."]}, "run_times": {"this_property": ["r²SCAN single point with band energies, 7 runs (14 atoms, 160 k-points): from 6 s (bands at 54 k-points) to 22 s (bands at 901 k-points) on 16 vCPUs (AMD EPYC), summing to 85 s.", "BoltzTraP2, band interpolation and Boltzmann transport, 4 runs (14 atoms, 6 bands): from 4 s (135 irreducible k-points) to 12 s (901 irreducible k-points) on 4 vCPUs (Intel Xeon), summing to 26 s.", "Together these used 24 vCPU-minutes."]}}